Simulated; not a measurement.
{"formula": "LiBaAs", "space_group": "P-6m2", "property": "point defect", "of": {"defect": "Ba on Li's site"}, "method": {"name": "r²SCAN+rVV10 supercell at one k-point, searched from several starting structures in PBEsol, corrected for its size, and set against HSE06's band edges", "program": "VASP 6.6.1, with our DFT code for the band edges and the permittivity, and pydefect 0.10.1 for the correction"}, "notes": ["Charges from +1 to −1 were calculated, in a supercell of 48 atoms whose images lie 11.9 Å apart. There, at one mean-value k-point, away from Γ, VASP relaxed twelve defect structures with PBEsol, and then, with r²SCAN+rVV10, the best at each charge that the defect held. A relaxation stops, often at its first step in the second functional, once it is predicted to gain under 4 meV more in the first or 8 meV in the second, and that gain is counted. One that runs out of steps may have up to 50 meV left. The size correction (after Kumagai and Oba) uses a static permittivity of 14 to 31 by axis.", "Only the nearest neighbours are listed, so longer bonds may be left out.", "The remaining notes are on the crystal's structure and ground state.", "A real form can lie above another if it is made at high pressure or temperature. DFT can also misrank two forms, as r²SCAN puts rutile above anatase, and hcp Co above bcc."], "caution": "Some of these results are doubtful; see the notes after them.", "structure": {"cell": {"a": 4.506, "c": 4.571}, "sites": [["Li", "1a", 0, 0, 0], ["Ba", "1d", "1/3", "2/3", 0.5], ["As", "1e", "2/3", "1/3", 0]], "relaxed_in": "r²SCAN+rVV10", "starting_structure": "a calculated one from the Materials Project"}, "values": {"host_band_gap_eV": 1.22, "stable_charges": [1, 0], "transition_levels": [{"charges": "+1/0", "above_valence_band_eV": 1.22, "below_conduction_band_eV": 0.01, "kind": "shallow donor"}], "formation_energy_with_fermi_level_at_valence_band_top_eV": {"+1": 0.79, "0": 2.01, "-1": 3.45}, "formation_energy_with_fermi_level_in_mid_gap_eV": 1.4, "growth_for_these_energies": {"favours_the_defect": "most", "chemical_potentials_from_elements_at_0_K_eV": {"Ba": -0.12, "Li": -0.08}, "in_equilibrium_with": ["solid Li₄BaAs₂ from OQMD", "solid Ba₅As₃ from the Materials Project"]}, "opposite_growth": {"chemical_potentials_from_elements_at_0_K_eV": {"Ba": -1.29, "Li": -0.67}, "in_equilibrium_with": ["solid Li₄BaAs₂ from OQMD", "solid Ba₅As₄ (structure by analogy)"], "adds_to_formation_energy_eV": 0.59}}, "ground_state": {"method": "r²SCAN+rVV10", "program": "our DFT code", "energy_above_hull_meV_per_atom": 44, "magnetic_order": "none"}, "notes_on_the_results": {"notes": ["Aligned by the mean electrostatic potential, HSE06's valence-band top lies 0.24 eV below r²SCAN+rVV10's, and its conduction-band bottom 0.09 eV above r²SCAN+rVV10's, whose gap is 0.89 eV with the supercell's settings. Unless it is said below, a deep level stays put while those edges move, so its depth changes by that edge's shift.", "The level (+1/0) is shallow: no deeper state of its electron was found by a search that began in PBEsol, and a hydrogen-like model with a calculated band mass of 0.21 free-electron masses binds it by under 0.01 eV. No negative state was found to be stable in the gap (though the crossing (+1/−1) lies only 0.11 eV inside the conduction band).", "At a charge of +1, it has 3 As at 3.03 Å, 3 Ba at 3.29 Å and 1 Li at 3.39 Å, where Li had 3 As at 2.60 Å and 3 Ba at 3.46 Å, and lies 1.1 Å off the site.", "At a charge of −1 it or the atoms near it can rearrange, but the best such structure that was found misses being stable by 0.22 eV where it comes nearest: it has 3 As at 3.01 Å and 6 Ba at 3.47 to 3.53 Å, where Li had 3 As at 2.60 Å and 6 Ba at 3.46 Å.", "The supercell's shape and volume were held, and the strain around this Ba reaches its images, so the formation energies may be too high or too low.", "The remaining notes are on the crystal's structure and ground state.", "The crystal lies 44 meV per atom above another structure of this formula, one built by analogy with a form of LiBaP, in space group P6_3/mmc.", "At its size, the gap in r²SCAN+rVV10 is typically 20 to 40% too narrow, by our tests, and can be under half the real one."], "on_the_method": {"known_error": "This sort of defect wasn't checked systematically, but donors' levels deeper than 0.1 eV were 0.4 eV from measured ones on average, and anion vacancies' 0.6 eV; formation energies were 0.5 eV off for Schottky and Frenkel pairs, nearly all in halides, and a like calculation of neutral oxygen vacancies was 0.8 eV off."}}, "run_times": {"this_property": ["Our DFT code, r²SCAN single point, 2 runs (3 atoms): 7 s (5×5×5 k-mesh) and 7 s (8×8×8 k-mesh) on 4 vCPUs (AMD EPYC).", "Our DFT code, r²SCAN single point with band energies, 2 runs (3 atoms, 7×7×7 k-mesh): 7 s (bands at 3 k-points) and 11 s (bands at 133 k-points) on 4 vCPUs (AMD EPYC).", "Our DFT code, HSE06 single point with band energies (3 atoms, 6×6×6 k-mesh, bands at 1 k-point): 21 s on 16 vCPUs (AMD EPYC).", "Our DFT code, r²SCAN single point with band energies (3 atoms, 7×7×7 k-mesh, bands at 4 k-points): 8 s on 4 vCPUs (Intel Xeon).", "Our DFT code, r²SCAN DFPT Γ-point phonons, permittivity and Born charges with their ground state (3 atoms, 7×7×7 k-mesh, further k-points of its own for the field's response): 59 s on 4 vCPUs (Intel Xeon).", "pydefect, finite-size charge corrections, 10 runs: 2 s each on 4 vCPUs (AMD EPYC), summing to 20 s.", "Its runs, timed or not, include those on the perfect crystal, and any on an element, but not those behind its hull of competing phases."]}}